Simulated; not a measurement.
{"formula": "Mg3Pd5Ag", "space_group": "P6_3/mcm", "property": "plasma frequency and Fermi velocity", "method": {"name": "r²SCAN", "program": "The DFT code and BoltzTraP2 26.3.1", "known_error": "In our tests on 28 metals, its plasma frequencies missed the measured ones by 13% in the median and were mostly too high, most of all in the magnets Fe and FeSn, at 1.7 and 2.6 times the measured."}, "notes": ["BoltzTraP2 interpolated the bands from 2850 irreducible k-points. The sums over the Fermi surface are at 300 K, without spin–orbit coupling. The plasma frequency is Drude's, unscreened. All electrons are taken to have one mean free path λ, which isn't calculated. Correlations that make electrons heavier are left out."], "structure": {"cell": {"a": 7.748, "c": 5.443}, "sites": [["Mg", "6g", 0.3541, 0, 0.25], ["Pd", "4d", "1/3", "2/3", 0], ["Pd", "6g", 0.6814, 0, 0.25], ["Ag", "2b", 0, 0, 0]], "relaxed_in": "r²SCAN", "starting_structure": "a calculated one from the Alexandria database"}, "values": {"plasma_frequency_eV": 5.39, "rms_fermi_velocity_1e5_m_per_s": 7.38, "resistivity_times_mean_free_path_1e-16_ohm_m2": 13.0, "lowest_plasma_frequency_eV": 5.38, "highest_plasma_frequency_eV": 5.41, "resistivity_times_mean_free_path_along_best_axis_1e-16_ohm_m2": 12.2, "resistivity_times_mean_free_path_along_worst_axis_1e-16_ohm_m2": 13.4}, "ground_state": {"method": "r²SCAN", "program": "dft", "energy_above_hull_meV_per_atom": 46, "magnetic_order": "none"}, "notes_on_the_results": {"notes": ["The plasma frequency is 5.38 eV in the ab plane and 5.41 along c, with a root mean square of 5.39. On their own k-mesh, these sums have 0.32 states per eV and atom at the Fermi level.", "The resistivity times λ is 13.4 × 10⁻¹⁶ Ω m² in the ab plane and 12.2 along c, with a harmonic mean of 13.0."]}, "run_times": {"this_property": ["r²SCAN single point with band energies, 16 runs (18 atoms, 175 k-points): from 20 s (bands at 84 k-points) to 1.8 min (bands at 320 k-points) on 16 vCPUs (Intel Xeon), summing to 15 min.", "BoltzTraP2, band interpolation and Boltzmann transport, 6 runs (18 atoms, 7 bands): from 6 s (35 irreducible k-points) to 65 s (2,850 irreducible k-points) on 4 vCPUs (Intel Xeon), summing to 1.8 min.", "Together these used 4.2 vCPU-hours."]}}